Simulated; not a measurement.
{"formula": "Hf6MnAs2", "space_group": "P-62m", "property": "magnetic ground state among collinear orders", "method": {"name": "r²SCAN", "program": "dft", "known_error": "On metals of V to Ni other than oxides and halides in our tests, it told rightly whether a magnet has a net moment or is an antiferromagnet in 82 of 96, made strong magnets' net moments 14% too large on average, and gave moments to 13 of 22 that have no magnetic order. Its competing phases and elements may have used any of our builds. Put on one zero, their energies agreed within 0.13 meV per atom in nine of ten, but about one magnetic run in fifty ended in another state."}, "notes": ["The moments are spins alone, and a site's is that within a sphere whose radius is about 0.4 of its atom's shortest bond.", "A label such as Hf1 counts that element's sites, in the structure's order.", "The values with spin–orbit coupling rest on a further run, with no atom moved and the spins started along c. All the others leave it out.", "Plain r²SCAN's moments in the antiferromagnetic metals that we tested were about right where the measured ones are large, but 1 to 2 μB too high where those are about 2 μB or less. Plain r²SCAN also gives moments, small or large, to many metals that have no magnetic order."], "caution": "Some of these results are doubtful; see the notes after them.", "values": {"magnetic_order": "antiferromagnetic", "kind_of_order_is_decided_in_this_method": true, "net_moment_μB_per_formula_unit": 0.0, "site_moments_μB": {"Hf1": [0.03, -0.03, 0.0], "Hf2": [0.03, -0.03], "Mn": [2.42, -2.42]}, "with_spin_orbit": {"sizes_of_spin_moments_μB": {"Mn": 2.42}}, "without_it_on_the_same_k_points": {"sizes_of_spin_moments_μB": {"Mn": 2.43}}, "list_of_orders": [{"order": "the ground state's order (spins opposed in none of the Mn–Mn pairs at 3.64 Å and 2/3 at 7.37 Å)", "energy_meV_per_magnetic_atom": -12.0}, {"order": "spins opposed in none of the Mn–Mn pairs at 3.64 Å and 1/3 at 7.37 Å", "energy_meV_per_magnetic_atom": -9.1}, {"order": "parallel spins", "energy_meV_per_magnetic_atom": 0}, {"order": "spins opposed in half of the Mn–Mn pairs at 3.64 Å and none at 7.37 Å", "energy_meV_per_magnetic_atom": 85}, {"order": "spins opposed in all of the Mn–Mn pairs at 3.64 Å and none at 7.37 Å", "energy_meV_per_magnetic_atom": 133}]}, "structure": {"cell": {"a": 7.389, "c": 3.616}, "sites": [["Hf", "3f", 0.4087, 0, 0], ["Hf", "3g", 0.751, 0, 0.5], ["Mn", "1a", 0, 0, 0], ["As", "2d", "1/3", "2/3", 0.5]], "relaxed_in": "r²SCAN", "starting_structure": "a calculated one from the Open Quantum Materials Database"}, "ground_state": {"method": "r²SCAN", "program": "dft", "energy_above_hull_meV_per_atom": 43}, "notes_on_the_results": {"notes": ["By their coarse meshes of k-points, the list's energies can be several meV off.", "Spins are parallel out to 7.23 Å, and opposed in 2/3 of the Mn–Mn pairs at 7.39 Å and in 2/3 at 8.23 Å. The spins form alternating (100) layers, 6.4 Å apart.", "This is the lowest state found from 12 collinear starts. The list's distances and energies, per Mn, are from rougher runs with fewer k-points, on the structure relaxed from parallel spins. With the two compared states relaxed and with the full k-points, this state lies 24 meV per Mn below parallel spins. The list leaves out further states, from +93 up.", "In its magnetic order, a distortion shifts atoms by up to 0.01 Å, which is averaged out in the structure that is given."]}}